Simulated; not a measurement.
{"step": "SiHI2* → SiHI* + I*", "face": "Mo₅Si₃(110)", "about": "Part of a network of reactions for the thermal atomic layer deposition of Mo5Si3 on itself. The slab was cut from the crystal at rev-vdW-DF2's lattice (a = 9.661, c = 4.905 Å), and is 6.8 Å thick, with its lowest 39% of atoms held and Si outermost. In rev-vdW-DF2 it had the lowest surface energy of 18 endings of 3 low-index faces that aren't polar, each in its smallest cell, at chemical potentials midway between those of the film's equilibria with its two neighbouring solids. In rev-vdW-DF2's tests of this slab with Cl, CO and an adatom, a finer k-mesh than the energies' moved an energy of adsorption by up to 0.01 eV (0.7%), a wider cell (where the site was the same) by 0.010 eV (0.5%), and more held layers by 0.11 eV (5.8%), where the percentages are of those energies' mean size.", "method": "Plane-wave PAW DFT in our DFT code. rev-vdW-DF2 made the structures and vibrations, from starts that learned potentials proposed, and r²SCAN+rVV10, optB88-vdW and RPBE are single points on those structures. optB88-vdW is close kin to rev-vdW-DF2, so their agreement shows little, and RPBE has no dispersion, so it binds large fragments too weakly. A star marks what is adsorbed. Each fragment is alone in its cell on a clean face, where a film that grows is crowded and rough. Energies are electronic, with no zero-point energy unless they say so. The slab is Mo30Si24, with its lowest 21 atoms held, in a cell of 1.01 nm² by 22.5 Å, with a dipole correction. Its k-mesh is 2×2 shifted for structures and 3×3 for energies, which are extrapolated from a Gaussian smearing of 0.2 eV. Each energy had a search for lower electronic states. rev-vdW-DF2's also tested for a magnet, and the other methods have spin only where it found one. Wavenumbers are with the slab held still, so by the reduced mass the stretch of a bond to one of its atoms is too low, by up to about half where that atom is much the lighter. Reactants and products are each at their lowest found, and apart, from runs that aren't among those timed here. Atoms count as bonded within 1.22 times the sum of their covalent radii plus 0.1 Å, and hollows of different stacking aren't told apart.", "search": "The learned potential PET-MAD began 18 scans and 40 guesses with the bonds half made, and refined the lowest, which it also tried at 24 other places. Another learned potential climbed from 32 copies of the lowest tops. DFT tried 2 of the lowest paths, and a lower one may exist. Moves between sites and conformers are taken to be faster than the step. One calculator jumped between all these structures, which is the likely cause of any warning on its trajectory's energy.", "known_errors": ["Against 15 barriers of small molecules on Ru, Rh, Ir and NiAl, derived from measurements (three are those of functionals that match molecular beams, one of them RPBE), the mean absolute error was 0.41 eV (46% of the mean size) in rev-vdW-DF2, 0.50 (55%) in r²SCAN+rVV10, 0.35 (39%) in optB88-vdW and 0.16 (18%) in RPBE. On average rev-vdW-DF2 put the 7 from the gas 0.56 eV (77%) too low, the 5 splittings on the surface 0.29 eV (31%) too low and the 3 recombinations 0.28 eV (22%) too high. In rev-vdW-DF2, 29 differences between them of over 0.2 eV (0.87 on average) were 58% off, and 86% had the right sign. So rev-vdW-DF2 missed our pass mark (0.2 eV and 25%, with differences under 50% off and 85% right in sign). RPBE met it. Trends between faces are barely tested. No measured case had a halogen, a precursor or a large ligand, or was on Mo or a silicide.", "A random 162 steps were searched again on PET-MAD alone, about three times as hard and from another seed. In rev-vdW-DF2 its top was over 0.1 eV lower (about 14% of a typical barrier) in 24, and that much higher in 11. Only 10 of the lower ones were converged saddles that lead to the products, and those were at most 0.5 eV lower.", "As a test of the program alone, VASP made r²SCAN+rVV10 single points on the same structures for 1099 steps of smaller fragments without spin. Its barriers differed from our DFT code's by a mean 0.004 eV (0.6% of their mean size), and by at most 0.03."], "outcome": "The top is a saddle that was converged on DFT's forces, with a negative curvature along its mode. DFT relaxations from its two sides gave the structures before and after it. Those could stop at 0.05 eV/Å, so either may be a shelf and no true minimum.", "top_above_the_reactants_eV": {"rev-vdW-DF2": 0.44, "r²SCAN+rVV10": 0.49, "optB88-vdW": 0.47, "RPBE": 0.48, "range": "0.05 eV, 11% of their mean size (0.05 eV without RPBE)"}, "reaction_energy_eV": {"rev-vdW-DF2": -0.58, "r²SCAN+rVV10": -0.57, "optB88-vdW": -0.58, "RPBE": -0.46, "range": "0.12 eV, 22% of their mean size (0.01 eV without RPBE)", "signs": "agree"}, "rates": {"about": "By transition-state theory, at kT/h over the highest in free energy of the top and the two sides, with no tunnelling, diffusion or count of equivalent paths. Where two fragments meet, a constant is per site, and is to be multiplied by both coverages. The adsorbate's atoms vibrate harmonically on a rigid slab, with imaginary modes and those under 50 cm⁻¹ raised to that, which understates the entropy of what is loosely bound.", "°C": [200, 300, 400], "forward": {"rev-vdW-DF2_zero_point_change_to_the_top_eV": -0.02, "rev-vdW-DF2_prefactor_over_the_top_at_300_°C_per_s": "2.6e+12", "log10_rate_constant_per_s": {"rev-vdW-DF2": [7.9, 8.7, 9.3], "r²SCAN+rVV10": [7.4, 8.3, 8.9], "optB88-vdW": [7.5, 8.4, 9.0], "RPBE": [7.5, 8.4, 9.0], "range": [0.5, 0.4, 0.4], "range_without_RPBE": [0.5, 0.4, 0.4]}}, "backward": {"rev-vdW-DF2_zero_point_change_to_the_top_eV": -0.01, "rev-vdW-DF2_prefactor_over_the_top_at_300_°C_per_s": "2.2e+12", "log10_rate_constant_per_s": {"rev-vdW-DF2": [1.6, 3.5, 4.8], "r²SCAN+rVV10": [1.1, 3.1, 4.5], "optB88-vdW": [1.2, 3.1, 4.5], "RPBE": [2.4, 4.1, 5.3], "range": [1.3, 1.0, 0.8], "range_without_RPBE": [0.5, 0.4, 0.3]}}}, "in_rev-vdW-DF2": {"apart": {"SiHI2*": "Si to 2 Mo; H to 1 Mo", "I*": "I to 2 Mo", "SiHI*": "Si to 2 Mo"}, "along_the_path": {"before": {"eV_against_the_top_on_the_structures_mesh": -0.41, "parting_Si2–I4_Å": 2.5, "bonded": "Si to 2 Mo; H to 1 Mo"}, "top": {"eV_against_the_top_on_the_structures_mesh": 0.0, "parting_Si2–I4_Å": 2.8, "bonded": "Si to 2 Mo and 1 Si; H to 1 Mo; I to 1 Mo and 1 Si"}, "after": {"eV_against_the_top_on_the_structures_mesh": -0.75, "parting_Si2–I4_Å": 4.41, "bonded": "Si to 2 Mo and 1 Si; H to 1 Mo; I to 2 Mo"}}, "at_the_top": {"bonds_to_the_slab_Å": {"Si2–Mo(s)": [2.41, 2.68], "Si2–Si(s)": [2.91], "H3–Mo(s)": [1.86], "I4–Si(s)": [3.13], "I4–Mo(s)": [3.38]}, "own_bonds_Å": {"I1–Si2": 2.48, "Si2–H3": 1.64, "Si2–I4": 2.8}, "bader_charge_e": -0.38, "bader_charges_e": {"I1": -0.43, "Si2": 0.96, "H3": -0.56, "I4": -0.34}, "work_function_eV": {"clean": 4.92, "with_it": 4.9}, "d_band_centre_of_the_bonded_atoms_when_clean_eV": -0.32, "largest_move_of_a_slab_atom_Å": 0.22, "wavenumbers_cm-1": "40i 27 38 44 74 94 188 247 410 445 1349 1413", "structure_Å": "I1 0.00 0.00 3.44; Si2 -0.77 0.63 1.17; H3 -1.77 -0.66 0.99; I4 -2.79 2.41 1.90; Si(s) -2.30 1.63 -1.09; Mo(s) 0.42 1.03 -0.89; Mo(s) -1.49 -1.02 -0.81; Mo(s) -3.18 4.23 -0.93"}}, "run_times": ["a search for a fragment's poses with the learned potential PET-MAD (58 atoms): 479 s on 16 vCPUs (Intel Xeon).", "a search for a step's saddles with the learned potential PET-MAD (58 atoms): 826 s on 16 vCPUs (Intel Xeon).", "rev-vdW-DF2 search for a saddle and its ends in our DFT code, with the learned potential PET-MAD choosing the steps (58 atoms): 672 s on 16 vCPUs (Intel Xeon).", "rev-vdW-DF2 relaxation of a slab in our DFT code (54 atoms): 20 s on 16 vCPUs (AMD EPYC).", "rev-vdW-DF2 single point on a slab in our DFT code, with a search for lower electronic states, 3 runs (54 to 58 atoms): 14 to 147 s each on 16 vCPUs (AMD EPYC, Intel Xeon).", "r²SCAN+rVV10 single point on a slab in our DFT code, with a search for lower electronic states, 2 runs (54 to 58 atoms): 105 to 166 s each on 16 vCPUs (Intel Xeon).", "optB88-vdW single point on a slab in our DFT code, with a search for lower electronic states, 2 runs (54 to 58 atoms): 19 to 29 s each on 16 vCPUs (AMD EPYC).", "RPBE single point on a slab in our DFT code, with a search for lower electronic states, 2 runs (54 to 58 atoms): 16 to 51 s each on 16 vCPUs (AMD EPYC, Intel Xeon).", "searches for saddles and their ends with a learned potential, and not DFT (58 atoms): 17 s on one shared H100.", "rev-vdW-DF2 force constants of an adsorbate by finite differences in our DFT code (58 atoms): 223 s on 16 vCPUs (Intel Xeon)."]}